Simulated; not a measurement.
{"formula": "FeRh4Ga3", "space_group": "P4/mmm", "property": "Bader charges", "method": {"name": "r²SCAN, with Bader's analysis of the density", "program": "our DFT code", "known_error": "In our tests on over 100 crystals, our DFT code's and VASP's mean charges of an element differed by 0.01 e in the median, and by about 0.3 e at most, in perchlorates, where our DFT code's match a calculation with all the electrons."}, "notes": ["Sites are numbered by element in the order of the structure's list, and are given only where an element's atoms differ by 0.05 e or more.", "A Bader charge is not an oxidation state: in a salt it's usually smaller, and in an alloy it also counts how the atoms share the space.", "Our own script averages the atoms' charges, and gives any maximum of the density on a bond between two like atoms of a non-metal or metalloid to those atoms.", "Electrons between the atoms, as in an electride, count as an atom's unless the density has a maximum there.", "The remaining notes are on the crystal's structure and ground state.", "r²SCAN can give a metal moments that are too large, or that the real one lacks, and can choose the wrong order."], "values": {"mean_charges_e": {"Fe": 0.76, "Rh": -0.67, "Ga": 0.64}, "charges_of_unlike_sites_e": {"Ga1": 0.63, "Ga2": 0.61, "Ga3": 0.67}, "mean_basin_volumes_Å3": {"Fe": 10.0, "Rh": 16.3, "Ga": 10.8}}, "structure": {"cell": {"a": 4.24, "c": 5.987}, "sites": [["Fe", "1a", 0, 0, 0], ["Rh", "4i", 0, 0.5, 0.2509], ["Ga", "1b", 0, 0, 0.5], ["Ga", "1c", 0.5, 0.5, 0], ["Ga", "1d", 0.5, 0.5, 0.5]], "relaxed_in": "r²SCAN", "starting_structure": "a calculated one from the Alexandria database"}, "ground_state": {"method": "r²SCAN", "program": "our DFT code", "energy_above_hull_meV_per_atom": 0, "magnetic_order": "antiferromagnetic"}, "run_times": {"this_property": ["Our DFT code, r²SCAN single point with Bader charges (16 atoms, 384 k-points, spin-polarised): 23 s on 16 vCPUs (AMD EPYC)."]}}